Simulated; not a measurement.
{"formula": "Hf6FeSb2", "space_group": "P-62m", "property": "relaxed structure and formation energy", "method": {"name": "r²SCAN", "program": "dft", "known_error": "On magnetic metals in our tests, it missed measured formation enthalpies by 0.08 eV per atom and volumes by 2% on average. Its competing phases and elements may have used any of our builds. Put on one zero, their energies agreed within 0.13 meV per atom in nine of ten, but about one magnetic run in fifty ended in another state."}, "notes": ["A learned potential took the relaxation's first steps, and DFT finished it. No distortion of lower symmetry was looked for, except any that an order of spins or orbitals brings, so the crystal may be unstable against one.", "The values with spin–orbit coupling rest on a further run, with no atom moved and the spins started along c. All the others leave it out.", "The hull is built from a list of measured and predicted phases of these elements, in the same method. Most of those were relaxed by a learned potential and then loosely by DFT, which in a few left the potential's cell as it was.", "In our tests the cohesive energies of 22 transition metals missed by 0.4 eV per atom on average, and a compound carries its elements' errors in proportion.", "The states at the Fermi level are averaged over about 0.1 eV.", "A label such as Hf1 counts that element's sites, in the structure's order.", "Our list of phases has no other structure of this formula, so none was compared.", "The relaxed crystal is itself among the listed phases, one from the Materials Project.", "r²SCAN puts the magnetic metals Cr, Fe and Co too low in energy beside many of their compounds, so one that has been made can seem unstable, most of all where that element is among its competing phases. In our tests, the formation energies of CoSb, Co₂P, Zr₂Co, HfCo₂, FeGe, FeSi and Cr₃Si lay about 0.1 to 0.2 eV per atom above measured ones, but those of Pt's alloys with Cr or Fe (CrPt₃, FePt, FePt₃ and Fe₃Pt) lay about as far below.", "r²SCAN can give a metal moments that are too large, or that the real one lacks, and can choose the wrong order."], "caution": "Some of these results are doubtful; see the notes after them.", "structure": {"cell": {"a": 7.702, "c": 3.605}, "sites": [["Hf", "3f", 0.3971, 0, 0], ["Hf", "3g", 0.7598, 0, 0.5], ["Fe", "1a", 0, 0, 0], ["Sb", "2d", "1/3", "2/3", 0.5]], "relaxed_in": "r²SCAN", "before_relaxation": {"source": "a calculated one from the Materials Project", "space_group": "P-62m", "cell": {"a": 7.704, "c": 3.587}, "sites": [["Hf", "3f", 0.396, 0, 0], ["Hf", "3g", 0.76, 0, 0.5], ["Fe", "1a", 0, 0, 0], ["Sb", "2d", "1/3", "2/3", 0.5]]}}, "values": {"formation_energy_eV_per_atom": -0.441, "energy_above_hull_meV_per_atom": 0, "cohesive_energy_eV_per_atom": 5.77, "band_gap_eV": 0.0, "states_at_fermi_level_per_eV_per_atom": 0.54, "unenhanced_sommerfeld_coefficient_mJ_per_K2_per_mol_of_atoms": 1.28, "density_g_per_cm3": 12.29, "volume_Å3_per_atom": 20.58, "magnetic_order": "antiferromagnetic", "kind_of_order_is_decided_in_this_method": true, "net_moment_μB_per_formula_unit": 0.0, "formation_energy_with_spin_orbit_eV_per_atom": -0.445, "band_gap_with_spin_orbit_eV": 0.0, "states_at_fermi_level_with_spin_orbit_per_eV_per_atom": 0.55, "dimensions_of_bonding": 3, "is_polar": false, "nearest_neighbours_Å": {"Hf–Fe": 2.58, "Hf–Sb": 2.97}, "neighbours": {"Hf1": "4 Sb at 2.97 Å, 1 Fe at 3.06 Å and 8 Hf (4 at 3.22, 2 at 3.32 and 2 at 3.60 Å)", "Hf2": "2 Fe at 2.58 Å (89° apart), 2 Sb at 2.99 Å and 10 Hf at 3.20 to 3.60 Å", "Fe": "9 Hf (6 at 2.58 and 3 at 3.06 Å)", "Sb": "9 Hf (6 at 2.97 and 3 at 2.99 Å)"}, "shortest_distances_of_other_pairs_Å": {"Fe–Fe": 3.6, "Sb–Sb": 3.6}, "lowest_mixture_of_other_formulas": [{"formula": "Hf3Sb", "space_group": "I-4", "share_of_atoms": 0.667, "formation_energy_eV_per_atom": -0.439, "structure_is_from": "the Materials Project"}, {"formula": "HfFe2", "space_group": "Fd-3m", "share_of_atoms": 0.167, "formation_energy_eV_per_atom": -0.256, "structure_is_from": "the Materials Project"}, {"formula": "Hf2Sb", "space_group": "Pnnm", "share_of_atoms": 0.167, "formation_energy_eV_per_atom": -0.524, "structure_is_by_analogy": true}], "energy_above_that_mixture_meV_per_atom": -18}, "notes_on_the_results": {"notes": ["The formation energy is relative to hcp Hf, ferromagnetic bcc Fe and rhombohedral Sb.", "In its magnetic order, a distortion shifts atoms by up to 0.07 Å, which is averaged out in the structure that is given."]}, "run_times": {"relaxation_and_ground_state": ["r²SCAN single point, 14 runs (9 atoms): from 20 s (275 k-points, light settings) to 1.8 min (672 k-points, spin-polarised) on 4 vCPUs (AMD EPYC), summing to 12 min.", "r²SCAN single point, 12 runs (spin-polarised): from 27 s (18 atoms, 150 k-points, light settings) to 7.0 min (36 atoms, 132 k-points, light settings) on 16 vCPUs (AMD EPYC), summing to 25 min.", "r²SCAN relaxation, 6 runs (spin-polarised): from 25 s (9 atoms, 275 k-points, 5 steps) to 9.7 min (36 atoms, 168 k-points, 4 steps) on 16 vCPUs (AMD EPYC), summing to 18 min.", "r²SCAN single point with band energies (36 atoms, 168 k-points, bands at 78 k-points, spin-polarised): 7.2 min on 16 vCPUs (AMD EPYC).", "r²SCAN single point with density of states (36 atoms, 30 k-points, 240-point k-mesh for the density of states, spin-polarised): 2.6 min on 16 vCPUs (AMD EPYC).", "r²SCAN+SOC single point with density of states (36 atoms, 30 k-points, 240-point k-mesh for the density of states): 9.7 min on 16 vCPUs (AMD EPYC).", "Together these used 17 vCPU-hours."]}}